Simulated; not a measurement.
{"formula": "K2UO4", "space_group": "I4/mmm", "property": "point defect", "of": {"defect": "U vacancy"}, "method": {"name": "r²SCAN supercell at one k-point, searched from several starting structures in PBEsol, corrected for its size, and set against HSE06's band edges", "program": "VASP 6.6.1, with our DFT code for the band edges and the permittivity, and pydefect 0.10.1 for the correction"}, "notes": ["Charges from +4 to −6 were calculated, in a supercell of 49 atoms whose images lie 9.5 Å apart. There, at one mean-value k-point, away from Γ, VASP relaxed 82 defect structures with PBEsol, and then, with r²SCAN, the best at each charge that the defect held. A relaxation stops, often at its first step in the second functional, once it is predicted to gain under 4 meV more in the first or 8 meV in the second, and that gain is counted. One that runs out of steps may have up to 50 meV left. The size correction (after Kumagai and Oba) uses a static permittivity of 6.1 to 14.8 by axis.", "The band edges are HSE06's, by our DFT code, 3.9 eV apart. Aligned by the mean electrostatic potential, HSE06's valence-band top lies 0.82 eV below r²SCAN's, and its conduction-band bottom 0.86 eV above r²SCAN's, whose gap is 2.24 eV with the supercell's settings. These values leave out spin–orbit coupling, which narrows the ground state's gap by 0.57 eV. Unless it is said below, a deep level stays put while those edges move, so its depth changes by that edge's shift.", "Each charge's spin was chosen at a k-point that splits degenerate levels, and in PBEsol unless another came close there, so a higher one may be the true one. Only the nearest neighbours are listed, so longer bonds may be left out.", "The remaining notes are on the crystal's structure and ground state.", "Where empty 5f levels set the gap, that in r²SCAN can be far narrower than a hybrid functional's, and we haven't tested it against measurement.", "With spin–orbit coupling a gap in r²SCAN is usually too narrow, so it needn't be nearer the real one than the gap without."], "caution": "Some of these results are doubtful; see the notes after them.", "values": {"stable_charges": null, "transition_levels": null, "formation_energy_with_fermi_level_at_valence_band_top_eV": null, "formation_energy_with_fermi_level_in_mid_gap_eV": null}, "structure": {"cell": {"a": 4.34, "c": 13.2}, "sites": [["K", "4e", 0, 0, 0.3491], ["U", "2a", 0, 0, 0], ["O", "4c", 0, 0.5, 0], ["O", "4e", 0, 0, 0.146]], "relaxed_in": "r²SCAN", "starting_structure": "a measured one from the Crystallography Open Database"}, "ground_state": {"method": "r²SCAN", "program": "our DFT code", "energy_above_hull_meV_per_atom": 0, "magnetic_order": "none"}, "notes_on_the_results": {"notes": ["The defect's levels aren't settled, since at a charge of −5 a run didn't finish or didn't settle, and at a charge of −4 the whole cell rearranged. Started from the same rearrangement, the perfect supercell gains nothing that matters in PBEsol, so the rearrangement is the defect's own, and reaches too far for this cell.", "The study goes on without counting those runs of the defect, so none of the numbers below is settled. That leaves no calculated state at a charge of −5, though one there may be stable. It may lie far lower, so any formation energy below may be far too high, and any charge beyond those that were calculated is a guess. As the Fermi level rises through the gap, the defect's charge goes from +3 to +2, then −1, then −2, then −4. (+3/+2) lies 0.93 eV above the valence-band top and 2.99 eV below the conduction-band bottom. (+2/−1) lies 1.28 eV above the valence-band top and 2.64 eV below the conduction-band bottom. It takes more than one electron at once (negative U), and there the charge +1 lies 0.19 eV higher and 0 lies 0.03 eV higher. (−1/−2) lies 2.02 eV above the valence-band top and 1.90 eV below the conduction-band bottom. (−2/−4) lies 2.79 eV above the valence-band top and 1.12 eV below the conduction-band bottom. It takes more than one electron at once, but there the charge −3 lies 0.10 eV higher, so near that a negative U isn't shown.", "At a charge of −4, with two unpaired electrons and 87% of the atoms' spin on two O, its 6 nearest O (at first 1.93 to 2.17 Å away) move by 0.2 to 0.4 Å outwards. At a charge of −2, one O atom nearby moves 3.3 Å, into the empty site, and then has 1 O at 1.54 Å, while one other O atom moves 2.1 Å, and 3 atoms have between them formed 2 O–O bonds of 1.42 to 1.54 Å. At a charge of −1, with one unpaired electron and 90% of the atoms' spin on three O, one O atom nearby moves 3.0 Å, into the empty site, and then has 1 O at 1.41 Å, while one other O atom moves 1.9 Å, and 3 atoms have between them formed 2 O–O bonds of 1.33 to 1.41 Å. At a charge of +2, one O atom nearby moves 1.9 Å, and then has 2 O at 1.46 Å, while one other O atom moves 1.9 Å, and 6 atoms have between them formed 4 O–O bonds of 1.46 Å. At a charge of +3, with one unpaired electron and 75% of the atoms' spin on four O, one O atom nearby moves 2.0 Å, into the empty site, and then has 2 O at 1.41 Å, while one other O atom moves 2.0 Å, and 6 atoms have between them formed 4 O–O bonds of 1.41 Å.", "Formation energy, not settled: 5.57 eV with the Fermi level in mid-gap (2.77 eV at the valence-band top and −0.53 eV at the conduction-band bottom), under the conditions of growth that favour the defect most, with a chemical potential, counted from the element at 0 K, of −11.93 eV for U, in equilibrium with O₂ gas at 1000 K and 1 bar and solid K₄UO₅ from the Materials Project. Under the conditions that favour it least, it costs 6.25 eV more. Where the energy is below zero, the defect would form until it had moved the Fermi level.", "At a charge of −2 the defect can capture a hole from the valence-band top, which frees 2.02 eV. Its luminescence isn't settled, since its levels aren't, so these numbers are only for information. The atoms then move, by 5.1 amu^½ Å in mass-weighted distance, and give 0.87 eV to phonons, so the emission peaks at 1.15 eV. Of that relaxation, 0.37 eV is the correction for the cell's size, mostly for the ions' polarisation beyond it. The motion and its forces are only those within the cell. By the forces that set off that motion, the phonons' mean energy is 49 meV, and so the Huang–Rhys factor is 18. That makes the band 0.49 eV wide at half its height in the cold, and 0.57 eV at 300 K. The two states' parabolas cross 0.38 eV up, which is the classical barrier to capture without light. Any error in HSE06's gap passes into these energies.", "At a charge of −2 and −4 at least one starting structure didn't settle, or rearranged the whole cell, and is left out. At a charge of −4 or above, the vacancy's holes can bond the anions around it in many ways. So further starting structures brought those anions together, or moved one towards the empty site. The most promising new structures, if any, were also relaxed in r²SCAN, and count where it finds them clearly lower. A still lower one isn't ruled out. Much of the conduction-band bottom lies on U, whose 5f levels r²SCAN misplaces, so the defect's levels are less sure than usual. Not every starting structure settled in the search for a distortion that traps a hole at a charge of −2, so a lower state at a charge of −1 may have been missed.", "These further numbers aren't settled. Another state at a charge of −4 isn't counted, since the whole cell rearranged. If it is counted, then by r²SCAN's own states, at +4, +3, +2, +1, 0, −1, −2, −3, −4 and −6, (−2/−4) lies 1.26 eV below the conduction-band bottom. At a charge of −1 the search for a trapped hole found one that is bound by 2.40 eV, but its level reached the gap's other edge, where this method can't follow it. The distortion that traps the hole costs 0.72 eV, so that its light would peak at 0.80 eV."], "on_the_method": {"known_error": "This sort of defect wasn't checked systematically, but donors' levels deeper than 0.1 eV were 0.4 eV from measured ones on average, and anion vacancies' 0.6 eV; formation energies were 0.5 eV off for Schottky and Frenkel pairs, nearly all in halides, and a like calculation of neutral oxygen vacancies was 0.8 eV off."}}, "run_times": {"this_property": ["Our DFT code, r²SCAN single point (7 atoms, 72 k-points): 5 s on 4 vCPUs (AMD EPYC).", "Our DFT code, HSE06 single point (7 atoms, 72 k-points): 16 s on 16 vCPUs (AMD EPYC).", "Our DFT code, r²SCAN single point with band energies (7 atoms, 147 k-points, bands at 4 k-points): 8 s on 4 vCPUs (AMD EPYC).", "Our DFT code, r²SCAN DFPT Γ-point phonons, permittivity and Born charges with their ground state (7 atoms, 147 k-points, 256-point k-mesh for the field's response in a reduced basis, 576-point k-mesh for the sum of the electric susceptibility): 1.9 min on 16 vCPUs (AMD EPYC).", "pydefect, finite-size charge corrections, 98 runs: 2 to 4 s each on 4 vCPUs, summing to 3.9 min.", "Its runs, timed or not, include those on the perfect crystal, and any on an element, but not those behind its hull of competing phases."]}}